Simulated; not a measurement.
{"formula": "V2Ni5Ru", "space_group": "Pbam", "property": "Mössbauer parameters", "of": {"nucleus": "99Ru"}, "method": {"name": "r²SCAN", "program": "dft", "known_error": "In our tests its isomer shifts missed 11 measured ones by 0.06 mm/s on average, of a range of 1.9."}, "notes": ["The parameters are for atoms at rest. Velocities are for the γ ray of 89.4 keV. The coupling is eQVzz, for the excited level's tabulated quadrupole moment Q of +231 mb (Stone, IAEA, INDC(NDS)-0833, 2021).", "The isomer shift is against Ru metal, from the density at the nucleus by a straight line that is fitted to the measured shifts of 11 sites. Four of those are complex ions, which we calculated in salts of our own choice. We haven't compared this nucleus's calculated couplings with measured ones."], "values": {"sites": {"Ru": {"isomer_shift_mm_per_s": 0.09, "quadrupole_coupling_mm_per_s": -0.52, "Vzz_1e21_V_per_m2": -6.73, "asymmetry": 0.15, "Vzz_axis": "at 87° to its shortest bond (to V)"}}}, "structure": {"cell": {"a": 5.091, "b": 10.136, "c": 3.508}, "sites": [["V", "4g", 0.2418, 0.3755, 0], ["Ni", "2b", 0, 0, 0.5], ["Ni", "4g", 0.2335, 0.1302, 0], ["Ni", "4h", 0.0214, 0.7526, 0.5], ["Ru", "2d", 0, 0.5, 0.5]], "relaxed_in": "r²SCAN", "starting_structure": "a calculated one from the Alexandria database"}, "ground_state": {"method": "r²SCAN", "program": "dft", "energy_above_hull_meV_per_atom": 14, "magnetic_order": "none"}, "notes_on_the_results": {"notes": ["By Löwdin's projections, Ru's d orbitals hold 7.48 electrons, and dxy + dx²−y² − (dxz + dyz)/2 − dz² is 0.00, with z along the axis of Vzz. These counts move charge from anions to cations, so they compare only between sites with like neighbours, and to about 0.03 electron. A positive imbalance makes Vzz more positive, but uneven p orbitals, which aren't counted, often outweigh it."]}, "run_times": {"this_property": ["r²SCAN single point with electric field gradients, 2 runs (16 atoms): 44 s (512 k-points) and 76 s (1,080 k-points) on 16 vCPUs (Intel Xeon).", "r²SCAN single point (16 atoms, 512 k-points): 39 s on 16 vCPUs (Intel Xeon).", "Together these used 42 vCPU-minutes."]}}